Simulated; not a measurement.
{"material": "amorphous Tb₀.₆P₀.₄O₁.₉ on Ge₇Sn", "family": "amorphous insulators on silicon, germanium and other cubic channels", "design": {"channel": "Ge7Sn", "host": "Tb", "guest": "P", "share": 0.4, "nitrogen": 0}, "what": "one cell of amorphous Tb₀.₆P₀.₄O₁.₉", "formula": "Tb22O68P14", "method": "Quenched from the melt with the learned potential PET-MAD, which also gave the vibrations, and relaxed with its cell in r²SCAN (our DFT code). The gap with vibrations is from one snapshot, so its difference from the gap at rest is noisy. A gap is at Γ. It passes over one filled level for every 20 anions, and up to as many empty ones that are spread over fewer than ten atoms. The optical permittivity is from r²SCAN in VASP.", "check_against_measurements": {"summary": "This method failed its check, against internal photoemission from one group on 12 channels and photoemission from seven groups on silicon. Between channels, a change in the insulator's conduction edge over the channel's valence edge was 0.68 eV off (root mean square), where 0.5 was allowed and predicting no change gives 0.70. A change of insulator was 0.69 eV off for electrons, against 0.64, and 0.87 for holes, against 0.92. Without silica, both were about twice as far off as predicting no change. Against internal photoemission, the conduction edges of insulators other than silica lay 0.5 eV too low on silicon, on average, and 0.5 eV too high on germanium. Barriers for holes were 0.7 eV too high on average, and Al₂O₃'s and HfO₂'s on silicon 0.9 to 2.3 eV too high. Nine of the alloy channels weren't compared, SiGe among them. The channel's gap, which the barrier for electrons subtracts, is unchecked, as are the density, the permittivity and the bonds.", "properties": {}}, "known_limit": "Where our DFT code holds a lanthanide's 4f shell in the core, it uses pslibrary's PAW files with an added f projector. That projector was set by agreement with VASP, so a repeat in VASP isn't wholly independent.", "caveats": ["The learned potential treated Tb as Y. DFT has Tb with its 4f shell in the core, so the edges leave out any 4f levels.", "By our own rule, a cell is partly crystallised if its cations' strongest Bragg peak is over half a perfect crystal's. Glassy ones have 0.15 to 0.4 of it, and some lie between.", "The hybrid's gaps of these glasses can miss those of real films by about 2 eV either way. Silica's is 9.9 eV against a measured 8.9 (Afanas'ev and Stesmans, 2000)."], "quench_ps": 13.8, "partly_crystallised": false, "density_g_cm3": 5.523, "optical_permittivity_zz": 2.99, "gap_ev": {"r2scan": 4.977, "hse06": 6.021, "dielectric_dependent_pbe0": 7.554, "dielectric_dependent_pbe0_with_vibrations": 7.269}, "cations": {"P": {"anions_around": 4.0, "median_bond_angstrom": 1.537}, "Tb": {"anions_around": 7.091, "median_bond_angstrom": 2.361}}, "largest_force_left_ev_angstrom": 0.052, "structure_from_learned_potential": {"lattice_angstrom": [[11.561, 0.0, 0.0], [0.0, 11.561, 0.0], [0.0, 0.0, 11.561]], "sites_fractional": [["O", 0.048, 0.6254, 0.4576], ["O", 0.8182, 0.9107, 0.6919], ["O", 0.4111, 0.6676, 0.0689], ["O", 0.7004, 0.5769, 0.401], ["O", 0.4358, 0.3232, 0.3532], ["O", 0.2901, 0.2423, 0.4747], ["Tb", 0.8325, 0.2212, 0.2158], ["Tb", 0.1243, 0.1804, 0.1048], ["Tb", 0.0479, 0.4653, 0.5997], ["O", 0.3927, 0.1328, 0.7634], ["Tb", 0.5739, 0.8593, 0.9379], ["O", 0.1782, 0.3397, 0.6859], ["O", 0.1932, 0.0054, 0.0798], ["Tb", 0.9088, 0.5478, 0.3058], ["Tb", 0.9129, 0.8217, 0.8409], ["O", 0.9428, 0.1197, 0.7684], ["P", 0.1909, 0.6905, 0.7711], ["O", 0.1287, 0.4619, 0.0125], ["O", 0.2421, 0.6368, 0.885], ["O", 0.2324, 0.5189, 0.4578], ["P", 0.0477, 0.0802, 0.8431], ["P", 0.6205, 0.9212, 0.4764], ["Tb", 0.4985, 0.1491, 0.1724], ["O", 0.0931, 0.1795, 0.9179], ["O", 0.459, 0.1762, 0.9726], ["O", 0.6535, 0.2745, 0.8343], ["Tb", 0.6169, 0.4048, 0.3025], ["O", 0.4958, 0.1947, 0.5244], ["O", 0.5532, 0.9218, 0.5911], ["O", 0.8661, 0.4937, 0.5015], ["P", 0.3696, 0.376, 0.1059], ["O", 0.5935, 0.9976, 0.099], ["O", 0.1749, 0.7993, 0.1189], ["O", 0.5174, 0.7965, 0.7774], ["Tb", 0.988, 0.9216, 0.1168], ["O", 0.9702, 0.1025, 0.1493], ["P", 0.8722, 0.4823, 0.843], ["O", 0.3039, 0.9938, 0.5578], ["O", 0.3212, 0.4724, 0.183], ["P", 0.1679, 0.6217, 0.3979], ["O", 0.6635, 0.4045, 0.5128], ["O", 0.055, 0.3494, 0.4424], ["O", 0.1214, 0.2054, 0.3123], ["Tb", 0.2253, 0.6209, 0.0811], ["Tb", 0.7569, 0.1256, 0.8385], ["P", 0.5312, 0.639, 0.111], ["P", 0.4543, 0.0885, 0.8743], ["O", 0.7931, 0.9621, 0.1772], ["O", 0.165, 0.5764, 0.7021], ["O", 0.6955, 0.8072, 0.4816], ["Tb", 0.6749, 0.7733, 0.6836], ["O", 0.7284, 0.75, 0.8685], ["Tb", 0.2272, 0.1563, 0.6398], ["Tb", 0.8564, 0.061, 0.5765], ["O", 0.7472, 0.1448, 0.0522], ["O", 0.9455, 0.5391, 0.1024], ["O", 0.9197, 0.7838, 0.022], ["O", 0.7077, 0.5902, 0.6228], ["O", 0.9032, 0.4307, 0.7278], ["O", 0.7391, 0.1671, 0.6542], ["O", 0.5007, 0.3544, 0.1243], ["O", 0.168, 0.9392, 0.2815], ["Tb", 0.328, 0.9159, 0.3946], ["P", 0.0047, 0.4351, 0.0474], ["O", 0.5355, 0.8965, 0.3747], ["O", 0.608, 0.7515, 0.1057], ["O", 0.4044, 0.1085, 0.3434], ["O", 0.7477, 0.4836, 0.8852], ["O", 0.1366, 0.5744, 0.2721], ["P", 0.7364, 0.5182, 0.5176], ["Tb", 0.665, 0.7428, 0.3025], ["O", 0.0646, 0.1427, 0.5236], ["O", 0.5412, 0.5977, 0.2377], ["O", 0.0012, 0.9805, 0.9215], ["O", 0.9107, 0.1874, 0.3914], ["O", 0.2823, 0.758, 0.7057], ["O", 0.3605, 0.9076, 0.1909], ["Tb", 0.5609, 0.3996, 0.9195], ["O", 0.643, 0.2225, 0.2571], ["O", 0.7962, 0.4058, 0.2543], ["Tb", 0.2818, 0.4436, 0.7963], ["O", 0.4629, 0.4087, 0.7592], ["Tb", 0.5953, 0.2886, 0.6557], ["O", 0.597, 0.5552, 0.0329], ["O", 0.8176, 0.6852, 0.2259], ["O", 0.9355, 0.3945, 0.9367], ["O", 0.7036, 0.0203, 0.4574], ["O", 0.0016, 0.3344, 0.133], ["Tb", 0.2346, 0.3744, 0.3383], ["P", 0.0379, 0.2169, 0.4163], ["Tb", 0.3873, 0.912, 0.7088], ["P", 0.4116, 0.2127, 0.4273], ["O", 0.241, 0.7303, 0.3964], ["P", 0.7249, 0.0146, 0.0778], ["O", 0.9223, 0.6017, 0.8649], ["O", 0.0839, 0.7619, 0.7893], ["O", 0.5773, 0.0452, 0.8385], ["O", 0.7522, 0.9556, 0.9605], ["O", 0.3568, 0.4095, 0.9786], ["P", 0.2317, 0.9124, 0.1663], ["O", 0.3057, 0.2656, 0.1473], ["Tb", 0.7939, 0.6512, 0.0261], ["O", 0.3969, 0.9712, 0.9062], ["O", 0.1419, 0.0365, 0.761]]}, "structure_after_r2scan": {"lattice_angstrom": [[11.142, -0.341, 0.025], [-0.341, 11.465, 0.256], [0.025, 0.256, 11.826]], "sites_fractional": [["O", 0.0636, 0.625, 0.4541], ["O", 0.84, 0.9328, 0.6948], ["O", 0.459, 0.6281, 0.0302], ["O", 0.7138, 0.5836, 0.3906], ["O", 0.4347, 0.332, 0.3595], ["O", 0.27, 0.2233, 0.4504], ["Tb", 0.8242, 0.2181, 0.2282], ["Tb", 0.0985, 0.1613, 0.0785], ["Tb", 0.0485, 0.4589, 0.5925], ["O", 0.3927, 0.1116, 0.7653], ["Tb", 0.581, 0.8424, 0.9334], ["O", 0.1772, 0.3291, 0.6645], ["O", 0.1595, 0.9796, 0.0759], ["Tb", 0.923, 0.554, 0.3108], ["Tb", 0.9533, 0.8777, 0.8449], ["O", 0.9384, 0.1971, 0.7495], ["P", 0.1956, 0.6834, 0.7678], ["O", 0.1193, 0.4621, 0.9959], ["O", 0.2569, 0.6357, 0.8776], ["O", 0.2416, 0.5081, 0.4569], ["P", 0.0372, 0.1474, 0.8239], ["P", 0.6288, 0.9238, 0.4714], ["Tb", 0.4935, 0.1293, 0.1692], ["O", 0.1214, 0.2359, 0.8856], ["O", 0.4231, 0.1362, 0.9796], ["O", 0.6413, 0.2849, 0.8568], ["Tb", 0.6192, 0.4097, 0.2891], ["O", 0.4608, 0.2069, 0.5452], ["O", 0.5641, 0.9051, 0.5861], ["O", 0.8675, 0.4905, 0.5], ["P", 0.3593, 0.3557, 0.1013], ["O", 0.5687, 0.962, 0.1026], ["O", 0.2563, 0.7885, 0.1119], ["O", 0.5369, 0.7812, 0.7734], ["Tb", 0.9642, 0.8951, 0.179], ["O", 0.9492, 0.081, 0.1632], ["P", 0.8667, 0.4992, 0.8401], ["O", 0.3003, 0.9796, 0.5565], ["O", 0.325, 0.4588, 0.1721], ["P", 0.187, 0.6146, 0.396], ["O", 0.6495, 0.4118, 0.5146], ["O", 0.0486, 0.3472, 0.4362], ["O", 0.0947, 0.2034, 0.305], ["Tb", 0.2508, 0.6101, 0.0627], ["Tb", 0.7549, 0.1442, 0.8576], ["P", 0.5625, 0.6211, 0.1143], ["P", 0.4408, 0.0615, 0.8798], ["O", 0.7593, 0.9383, 0.2026], ["O", 0.1445, 0.5665, 0.7184], ["O", 0.7205, 0.8258, 0.4696], ["Tb", 0.7038, 0.776, 0.6843], ["O", 0.7644, 0.7722, 0.8658], ["Tb", 0.2365, 0.1473, 0.6271], ["Tb", 0.8436, 0.0903, 0.5861], ["O", 0.7137, 0.1313, 0.0837], ["O", 0.9505, 0.5342, 0.1059], ["O", 0.9603, 0.8126, 0.0218], ["O", 0.7145, 0.6012, 0.6064], ["O", 0.8995, 0.4492, 0.7303], ["O", 0.7115, 0.1698, 0.6788], ["O", 0.4931, 0.3328, 0.1139], ["O", 0.1525, 0.889, 0.2683], ["Tb", 0.3289, 0.9147, 0.3936], ["P", 0.9927, 0.4321, 0.0404], ["O", 0.5384, 0.8921, 0.3752], ["O", 0.6444, 0.7355, 0.0939], ["O", 0.4231, 0.1102, 0.3567], ["O", 0.7341, 0.5154, 0.8632], ["O", 0.15, 0.5701, 0.2739], ["P", 0.7361, 0.5224, 0.5103], ["Tb", 0.6794, 0.7587, 0.2967], ["O", 0.056, 0.1376, 0.5205], ["O", 0.5311, 0.6148, 0.24], ["O", 0.9677, 0.0748, 0.9211], ["O", 0.8897, 0.1851, 0.4042], ["O", 0.2899, 0.7365, 0.6847], ["O", 0.3478, 0.9711, 0.1982], ["Tb", 0.5551, 0.4221, 0.9214], ["O", 0.6334, 0.2272, 0.2649], ["O", 0.8109, 0.4036, 0.2671], ["Tb", 0.2518, 0.4163, 0.8066], ["O", 0.4463, 0.4067, 0.769], ["Tb", 0.5757, 0.298, 0.6717], ["O", 0.6436, 0.5212, 0.0895], ["O", 0.8574, 0.7175, 0.2315], ["O", 0.9023, 0.4003, 0.9404], ["O", 0.6957, 0.0412, 0.4589], ["O", 0.9864, 0.3189, 0.1134], ["Tb", 0.2273, 0.3708, 0.3283], ["P", 0.0254, 0.214, 0.4156], ["Tb", 0.4006, 0.8951, 0.6999], ["P", 0.4059, 0.2156, 0.4281], ["O", 0.2718, 0.7222, 0.3934], ["P", 0.7046, 0.9963, 0.0958], ["O", 0.9391, 0.6073, 0.8744], ["O", 0.1036, 0.772, 0.7903], ["O", 0.5764, 0.0374, 0.8604], ["O", 0.756, 0.9543, 0.986], ["O", 0.3431, 0.3928, 0.978], ["P", 0.2324, 0.9065, 0.1588], ["O", 0.2828, 0.2487, 0.1491], ["Tb", 0.8281, 0.6717, 0.0213], ["O", 0.3872, 0.9331, 0.8932], ["O", 0.106, 0.0595, 0.7582]]}, "run_times": ["r²SCAN and HSE06 on the channel's crystal in our DFT code (8 atoms): 55 s on 16 vCPUs (Intel Xeon).", "melt, quench and vibrations of the glass with PET-MAD, 6 runs (104 atoms): 1,727 to 1,852 s each on 4 vCPUs (AMD EPYC).", "r²SCAN relaxation of the glass in our DFT code, 6 runs (104 atoms): 229 to 888 s each on 16 vCPUs (AMD EPYC, Intel Xeon).", "levels of the glass in our DFT code, once with HSE06 and twice with dielectric-dependent PBE0, 6 runs (104 atoms): 313 to 579 s each on 16 vCPUs (Intel Xeon).", "melt and quench of the insulator on the channel with PET-MAD, 10 runs (237 atoms): 518 to 1,222 s each on 16 vCPUs (AMD EPYC, Intel Xeon).", "r²SCAN relaxation of the stack in our DFT code, 10 runs (237 atoms): 330 to 985 s each on 16 vCPUs (AMD EPYC, Intel Xeon)."]}